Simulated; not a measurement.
{"formula": "Ce6PuO12", "space_group": "R-3", "property": "Bader charges", "method": {"name": "r²SCAN+U (U = 1 eV on Ce and 1 eV on Pu), with Bader's analysis of the density", "program": "our DFT code", "known_error": "In our tests on over 100 crystals, our DFT code's and VASP's mean charges of an element differed by 0.01 e in the median, and by about 0.3 e at most, in perchlorates, where our DFT code's match a calculation with all the electrons."}, "notes": ["A Bader charge is not an oxidation state: in a salt it's usually smaller, and in an alloy it also counts how the atoms share the space.", "Our own script averages the atoms' charges, and gives any maximum of the density on a bond between two like atoms of a non-metal or metalloid to those atoms.", "Electrons between the atoms, as in an electride, count as an atom's unless the density has a maximum there.", "The values leave out spin–orbit coupling.", "The remaining notes are on the crystal's structure and ground state.", "r²SCAN+U can choose the wrong magnetic order, or give one to a crystal that really has none."], "caution": "The crystal's structure or ground state is in some doubt; see the notes after the results.", "values": {"mean_charges_e": {"Ce": 2.25, "Pu": 2.42, "O": -1.32}, "mean_basin_volumes_Å3": {"Ce": 17.2, "Pu": 17.1, "O": 14.7}}, "structure": {"cell": {"a": 10.344, "c": 9.611}, "sites": [["Ce", "18f", 0.0466, 0.2549, 0.6529], ["Pu", "3a", 0, 0, 0], ["O", "18f", 0.035, 0.2209, 0.3982], ["O", "18f", 0.0384, 0.2095, 0.8946]], "relaxed_in": "r²SCAN+U (U = 1 eV on Ce and 1 eV on Pu)", "starting_structure": "a calculated one from the Alexandria database"}, "ground_state": {"method": "r²SCAN+U", "program": "our DFT code", "energy_above_hull_meV_per_atom": 0, "magnetic_order": "ferromagnetic", "kind_of_order_is_decided_in_this_method": false}, "notes_on_the_results": {"notes": ["The remaining notes are on the crystal's structure and ground state.", "One compound that might be among its lowest competing phases, Ce₁₆O₂₇ (from the Materials Project, space group P1, with 86 atoms in its primitive cell), went uncalculated, so the energy above the hull may be too low.", "The ground state's moments on plutonium are the spins alone, without the orbital moments that spin–orbit coupling brings. The real moments on plutonium, and their order, may be quite different, or they may vanish.", "The magnetic order is undecided, since the lowest states are too close to rank with confidence.", "The ground state's Fermi level lies less than 0.1 eV below a gap of about 0.6 eV, with 2 holes between them for every 19 atoms.", "The crystal comes out as a metal with its U, which suits insulators: a U favours moments, and an order of charges or orbitals that would open a gap can be missed."]}, "run_times": {"this_property": ["Our DFT code, r²SCAN+U single point with Bader charges (19 atoms, 320 k-points, spin-polarised): 2.3 min on 16 vCPUs (Intel Xeon)."]}}